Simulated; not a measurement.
{"formula": "CdZnO2", "space_group": "Pna2_1", "property": "point defect", "of": {"defect": "O vacancy", "site": ["O", "4a", 0.0614, 0.6076, 0.3634]}, "method": {"name": "r²SCAN supercell at one k-point, searched from several starting structures in PBEsol, relaxed in VASP, given its energies by single points in our DFT code, corrected for its size, and set against HSE06's band edges", "program": "VASP 6.6.1 for the supercells' structures, with our DFT code for their energies, our DFT code for the band edges and the permittivity, and pydefect 0.10.1 for the correction", "known_error": "Seven anion vacancies' levels were 0.6 eV from measured ones on average; formation energies were 0.5 eV off for Schottky and Frenkel pairs, nearly all in halides, and a like calculation of neutral oxygen vacancies was 0.8 eV off. All those tests but the oxygen vacancies' had VASP's energies for the supercells, and not our DFT code's. The cells weren't relaxed again in our DFT code, which would usually change the energies only slightly. A capture's relaxation and emission peak are more sensitive to that."}, "notes": ["Charges from +2 to 0 were calculated, in a supercell of 64 atoms whose images lie 10.6 Å apart. There, at one mean-value k-point, away from Γ, VASP relaxed eight defect structures with PBEsol, and then, with r²SCAN, the best at each charge that the defect held. A relaxation stops, often at its first step in the second functional, once it is predicted to gain under 4 meV more in the first or 8 meV in the second, and that gain is counted. One that runs out of steps may have up to 50 meV left. The size correction (after Kumagai and Oba) uses a static permittivity of 10.1 to 11.1 by axis, from our DFT code's perturbation theory with r²SCAN. That functional gives this crystal a direct gap of only 0.48 eV, so the permittivity is a rough one, from a coarse k-mesh that avoids the points of high symmetry. Of two sites it is on the one that is lowest at a charge of +2, by 0.00 eV in PBEsol. Its other charges were started only there, and on another site its levels may differ.", "The remaining notes are on the crystal's structure and ground state.", "The gap of an oxide of Zn, Cd, In or tetravalent Sn in r²SCAN is often half the real one."], "caution": "Some of these results are doubtful; see the notes after them.", "values": {"host_band_gap_eV": 1.6, "stable_charges": [2, 0], "further_charges_may_be_stable": true, "transition_levels": [{"charges": "+2/0", "above_valence_band_eV": 1.33, "below_conduction_band_eV": 0.27}], "formation_energy_with_fermi_level_at_valence_band_top_eV": {"+2": -1.98, "+1": -0.56, "0": 0.67}, "formation_energy_with_fermi_level_in_mid_gap_eV": -0.38, "growth_for_these_energies": {"favours_the_defect": "most", "chemical_potentials_from_elements_at_0_K_eV": {"O": -2.51}, "in_equilibrium_with": ["the phases into which the crystal would decompose, in its place", "elemental Cd", "solid CdO from the Materials Project"]}, "opposite_growth": {"chemical_potentials_from_elements_at_0_K_eV": {"O": -1.1}, "in_equilibrium_with": ["the phases into which the crystal would decompose, in its place", "O₂ gas at 1000 K and 1 bar"], "adds_to_formation_energy_eV": 1.41}}, "structure": {"cell": {"a": 5.896, "b": 6.891, "c": 5.452}, "sites": [["Cd", "4a", 0.0898, 0.1229, 0], ["Zn", "4a", 0.0765, 0.6266, 0.0028], ["O", "4a", 0.0614, 0.6076, 0.3634], ["O", "4a", 0.1004, 0.1423, 0.4069]], "relaxed_in": "r²SCAN", "starting_structure": "a calculated one from the Alexandria database"}, "ground_state": {"method": "r²SCAN", "program": "our DFT code", "energy_above_hull_meV_per_atom": 41, "magnetic_order": "none"}, "notes_on_the_results": {"notes": ["Aligned by the mean electrostatic potential, HSE06's valence-band top lies 0.81 eV below r²SCAN's, and its conduction-band bottom 0.32 eV above r²SCAN's, whose gap is 0.47 eV with the supercell's settings. Unless it is said below, a deep level stays put while those edges move, so its depth changes by that edge's shift.", "The formation energies and levels are from single points in our DFT code with r²SCAN, at the same k-point, on the structures that VASP relaxed: the perfect cell's and the defect's at charges of +2, +1 and 0. The elements' energies are our DFT code's too, as the chemical potentials are. The structures, the spins, the orbitals that decide which states count and the relaxation that follows a capture are VASP's. So are r²SCAN's own gap and band edges above.", "The level (+2/0) takes more than one electron at once, but there the charge +1 lies 0.09 eV higher, so near that a negative U isn't shown.", "At a charge of +2, its 2 nearest Zn (at first 1.97 Å away) move about 0.45 Å outwards, and its 2 nearest Cd (at first 2.19 Å away) move about 0.35 Å outwards. At a charge of 0, its 2 nearest Zn (at first 1.97 Å away) move about 0.05 Å inwards, and its 2 nearest Cd (at first 2.19 Å away) move about 0.35 Å inwards.", "These energies put the crystal 41 meV per atom above its competing phases of other formulas, so it is taken as level with them, which narrows the chemical potentials' range or fixes them.", "No figures are given for its capture of a hole at a charge of 0, since the runs don't settle how much energy the atoms then give to phonons.", "No run was made at a negative charge, since the search stops where PBEsol shows no level of the defect's own for more electrons, so such a state isn't ruled out.", "O₂ is taken as no richer than at 1000 K and 1 bar, and all else is at 0 K. With the Fermi level less than 0.99 eV above the valence-band top its energy is below zero, so it would form until it had pushed the Fermi level back.", "The remaining notes are on the crystal's structure and ground state.", "Learned potentials relaxed some other structures of this formula and put them higher, and DFT didn't calculate them, so one may still be lower."]}, "run_times": {"this_property": ["Our DFT code, r²SCAN single point (16 atoms, 48 k-points): 11 s on 4 vCPUs (AMD EPYC).", "Our DFT code, HSE06 single point (16 atoms, 90 k-points): 1.8 min on 16 vCPUs (AMD EPYC).", "Our DFT code, r²SCAN single point with band energies (16 atoms, 108 k-points, bands at 4 k-points): 20 s on 4 vCPUs (AMD EPYC).", "Our DFT code, r²SCAN DFPT permittivity and Born charges with their ground state (16 atoms, 32 k-points): 2.6 min on 16 vCPUs (AMD EPYC).", "Our DFT code, r²SCAN DFPT Γ-point phonons with their ground state (16 atoms, 32 k-points): 14 min on 16 vCPUs (AMD EPYC).", "pydefect, finite-size charge corrections, 9 runs: 2 to 3 s each on 4 vCPUs, summing to 20 s.", "Our DFT code, r²SCAN single point, 4 runs (1 k-point): from 25 s (64 atoms) to 67 s (63 atoms, charged cell) on 4 vCPUs (Intel Xeon), summing to 3.0 min.", "Its runs, timed or not, include those on the perfect crystal, and any on an element, but not those behind its hull of competing phases."]}}